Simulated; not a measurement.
{"formula": "Sr2Au4In3Bi", "space_group": "P-4m2", "property": "band gap", "method": {"name": "HSE06, without phonons or spin–orbit coupling, but for the values that name the coupling", "program": "dft", "known_error": "In our tests HSE06 closed several narrow gaps, of up to 0.3 eV, and an optical one of 0.75 eV. A zero can also be false where the real crystal has a lower symmetry."}, "structure": {"cell": {"a": 4.76, "c": 11.442}, "sites": [["Sr", "2g", 0, 0.5, 0.2369], ["Au", "1a", 0, 0, 0], ["Au", "1b", 0.5, 0.5, 0], ["Au", "2g", 0, 0.5, 0.6468], ["In", "1c", 0.5, 0.5, 0.5], ["In", "2g", 0, 0.5, 0.8804], ["Bi", "1d", 0, 0, 0.5]], "relaxed_in": "r²SCAN", "starting_structure": "a calculated one from the Alexandria database"}, "values": {"band_gap_eV": 0.0, "band_gap_with_spin_orbit_eV": 0.0}, "ground_state": {"method": "r²SCAN", "program": "dft", "energy_above_hull_meV_per_atom": 77, "band_gap_eV": 0.0, "band_gap_with_spin_orbit_eV": 0.0, "magnetic_order": "none"}, "notes_on_the_results": {"notes": ["When HSE06 is made self-consistent with spin–orbit coupling, there is still no gap."]}, "run_times": {"this_property": ["HSE06 single point with band energies (10 atoms, 64 k-points, bands at 5 k-points): 46 s on 16 vCPUs (AMD EPYC).", "r²SCAN+SOC single point with band energies (10 atoms, 100 k-points, with a search for the band edges over many further k-points): 36 s on 16 vCPUs (AMD EPYC).", "HSE06+SOC single point with band energies (10 atoms, 64 k-points, bands at 3 k-points): 4.4 min on 32 vCPUs (AMD EPYC).", "Together these used 2.7 vCPU-hours."]}}